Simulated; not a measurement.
{"formula": "Rb6InP3S14", "space_group": "C2/c", "property": "point defect", "of": {"defect": "F on S's site", "site": ["S", "8f", 0.075, 0.0473, 0.3519]}, "method": {"name": "r²SCAN+rVV10 supercell at one k-point, searched from several starting structures in PBEsol, corrected for its size, and set against HSE06's band edges", "program": "VASP 6.6.1, with our DFT code for the band edges and the permittivity, and pydefect 0.10.1 for the correction"}, "notes": ["The remaining notes are on the crystal's structure and ground state.", "The gap in r²SCAN+rVV10 is typically 20 to 30% too narrow, by our tests."], "caution": "Some of these results are doubtful; see the notes after them.", "values": {"host_band_gap_eV": 3.06, "stable_charges": [1, -1], "transition_levels": [{"charges": "+1/-1", "above_valence_band_eV": 1.97, "below_conduction_band_eV": 1.09}], "formation_energy_with_fermi_level_at_valence_band_top_eV": {"+1": -0.58, "0": 1.57, "-1": 3.35}, "formation_energy_with_fermi_level_in_mid_gap_eV": 0.95, "growth_for_these_energies": {"favours_the_defect": "most", "chemical_potentials_from_elements_at_0_K_eV": {"F": -3.53, "S": -0.25}, "in_equilibrium_with": ["solid RbIn₃S₅ from the Materials Project", "solid Rb₃PS₄ from the Materials Project", "solid Rb₂InP₂S₇ (structure by analogy)", "solid RbPF₆ (structure by analogy)"]}, "capture_of_a_carrier": {"charge_before": -1, "captures": "hole", "zero_phonon_line_eV": 1.78, "relaxation_energy_eV": 1.15, "mean_phonon_energy_meV": null, "huang_rhys_factor": null, "classical_barrier_to_nonradiative_capture_eV": null, "emission_peak_if_radiative_eV": 0.63, "emission_width_at_300_K_eV": 0.59}}, "structure": {"cell": {"a": 19.552, "b": 10.961, "c": 12.952, "beta": 107.24}, "sites": [["Rb", "8f", 0.0932, 0.118, 0.0877], ["Rb", "8f", 0.1171, 0.3183, 0.4891], ["Rb", "8f", 0.215, 0.1143, 0.852], ["In", "4e", 0, 0.632, 0.25], ["P", "4e", 0, 0.943, 0.25], ["P", "8f", 0.1938, 0.4678, 0.8294], ["S", "8f", 0.0435, 0.1756, 0.66], ["S", "8f", 0.0428, 0.4803, 0.1288], ["S", "8f", 0.075, 0.0473, 0.3519], ["S", "8f", 0.1257, 0.3921, 0.239], ["S", "8f", 0.1302, 0.3747, 0.9052], ["S", "8f", 0.2325, 0.3621, 0.7343], ["S", "8f", 0.233, 0.0707, 0.5667]], "relaxed_in": "r²SCAN+rVV10", "starting_structure": "a measured one from the Crystallography Open Database"}, "ground_state": {"method": "r²SCAN+rVV10", "program": "our DFT code", "energy_above_hull_meV_per_atom": 0, "magnetic_order": "none"}, "notes_on_the_results": {"notes": ["Charges from +1 to −1 were calculated, in a supercell of 48 atoms whose images lie 11.0 Å apart. There, at one mean-value k-point, away from Γ, VASP relaxed 13 defect structures with PBEsol, and then, with r²SCAN+rVV10, the best at each charge that the defect held. A relaxation stops, often at its first step in the second functional, once it is predicted to gain under 4 meV more in the first or 8 meV in the second, and that gain is counted. One that runs out of steps may have up to 50 meV left. The size correction (after Kumagai and Oba) uses a static permittivity of 6.1 to 8.3 by axis. Of three sites it is on the one that is lowest at a charge of +1, by 0.88 and 1.46 eV in PBEsol. Its other charges were started only there, and on another site its levels may differ. Of the seven sites that S has, only three were calculated.", "Aligned by the mean electrostatic potential, HSE06's valence-band top lies 0.42 eV below r²SCAN+rVV10's, and its conduction-band bottom 0.24 eV above r²SCAN+rVV10's, whose gap is 2.41 eV with the supercell's settings. Unless it is said below, a deep level stays put while those edges move, so its depth changes by that edge's shift.", "The level (+1/−1) takes more than one electron at once (negative U), and there the charge 0 lies 0.18 eV higher.", "At a charge of +1, it has 1 P at 1.64 Å, where S had 1 P at 2.01 Å, and lies 0.6 Å off the site. At a charge of −1, it has 3 Rb at 2.63 to 2.68 Å and 1 P at 2.83 Å, where S had 1 P at 2.01 Å, and lies 1.4 Å off the site.", "At a charge of −1 the defect can capture a hole from the valence-band top, which frees 1.78 eV. The atoms then rearrange, by 11.5 amu^½ Å in mass-weighted distance, and give 1.15 eV to phonons, so the emission peaks at 0.63 eV. Of that relaxation, 0.18 eV is the correction for the cell's size, mostly for the ions' polarisation beyond it. The motion and its forces are only those within the cell. An atom moves by 1.5 Å or more, so that distance is too long if a like site lies nearer. By the forces that set off that motion, the phonons' mean energy is 22 meV, and so the Huang–Rhys factor is 52. That makes the band 0.38 eV wide at half its height in the cold, and 0.59 eV at 300 K. The two states' parabolas cross 0.09 eV up, which is the classical barrier to capture without light. Any error in HSE06's gap passes into these energies. This capture is at the level (0/−1), 1.78 eV above the valence-band top and 1.28 eV below the conduction-band bottom. That isn't among the levels above, since the state at a charge of 0 misses being stable by 0.18 eV where it comes nearest. In that state, with one unpaired electron and 46% of the atoms' spin on one In, it has 1 P at 1.66 Å, where S had 1 P at 2.01 Å, and lies 0.5 Å off the site, and one S atom has moved 0.8 Å towards the defect's site. One pair of parabolas doesn't describe so long a move, so the phonons' energy, the Huang–Rhys factor and the barrier can't be trusted. The hole is taken from its band's edge, though by this method it first traps itself in this crystal, by 0.35 eV, which would lower the zero-phonon line by as much. In our tests in GaN, this method's emission peaks were 0.15 to 0.9 eV too low.", "F₂ is taken as no richer than at 1000 K and 1 bar, and all else is at 0 K. With the Fermi level less than 0.58 eV above the valence-band top its energy is below zero, so it would form until it had pushed the Fermi level back.", "Only the nearest neighbours are listed, so longer bonds may be left out. HSE06 often makes so wide a gap too narrow, by a few tenths of an eV or, in the widest, by over 2 eV, so levels may lie further from one edge or both than is given, and one just inside the true gap may be missed. The edges' error also passes into the formation energies of charged states, and of those with a shallow or localised carrier."], "on_the_method": {"known_error": "Twenty donors' levels were 0.15 eV from measured ones on average, but the seven deeper than 0.1 eV were 0.4 off and the worst 1.4; formation energies were 0.5 eV off for Schottky and Frenkel pairs, nearly all in halides, and a like calculation of neutral oxygen vacancies was 0.8 eV off."}}, "run_times": {"this_property": ["Our DFT code, r²SCAN single point, 2 runs (48 atoms): 12 s (15 k-points) and 24 s (30 k-points) on 16 vCPUs (AMD EPYC).", "Our DFT code, r²SCAN single point with band energies, 4 runs (48 atoms): from 16 s (15 k-points, bands at 6 k-points) to 37 s (18 k-points, bands at 4 k-points) on 16 vCPUs, summing to 1.8 min.", "Our DFT code, HSE06 single point with band energies (48 atoms, 4 k-points, bands at 1 k-point): 5.2 min on 32 vCPUs (Intel Xeon).", "Our DFT code, r²SCAN DFPT Γ-point phonons, permittivity and Born charges with their ground state (48 atoms, 15 k-points, further k-points of its own for the field's response): 9.5 min on 16 vCPUs (Intel Xeon).", "pydefect, finite-size charge corrections, 13 runs: 2 to 3 s each on 4 vCPUs (AMD EPYC), summing to 33 s.", "Its runs, timed or not, include those on the perfect crystal, and any on an element, but not those behind its hull of competing phases."]}}